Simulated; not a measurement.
{"formula": "CsRbPuBr6", "space_group": "Cc", "property": "electric field gradients and quadrupole couplings", "method": {"name": "r²SCAN+U (U = 1 eV on Pu)", "program": "dft", "known_error": "In our tests on 74 crystals, none a known magnet or with a U, 83 quadrupole couplings lay typically 10% from the measured ones, but small ones can be far off, and in four salts with nearly degenerate d orbitals Fe's Mössbauer splittings were mostly 1.6 to 3 times too large."}, "notes": ["The gradients are for atoms at rest. Vzz is the tensor's principal value of largest size. A coupling is the size of eQVzz/h, for the isotope's tabulated quadrupole moment Q (Stone, IAEA, INDC(NDS)-0833, 2021). A site's number counts its element's sites in the structure's order.", "Spin–orbit coupling is left out, which can move the gradients at and beside Pu. In our tests it moved some heavy elements' by next to nothing, and Bi's in Bi₂Se₃ by over half.", "The gradients are those of the magnetic state, whose order, uneven filling of the orbitals or slight distortion can give a site a gradient or an asymmetry that the structure's symmetry forbids. Where it makes a site's atoms differ, the largest is given. An NQR line leaves out the hyperfine field of that order, which would split it.", "The remaining notes are on the crystal's structure and ground state.", "With spin–orbit coupling a gap in r²SCAN+U is usually too narrow, so it needn't be nearer the real one than the gap without.", "r²SCAN+U can choose the wrong magnetic order, or give one to a crystal that really has none."], "caution": "Some of these results are doubtful; see the notes after them.", "values": {"sites": {"Cs": {"Vzz_1e21_V_per_m2": -0.44, "asymmetry": 0.85, "isotope": "133Cs", "quadrupole_coupling_size_MHz": 0.036, "highest_NQR_line_MHz": 0.007}, "Rb": {"Vzz_1e21_V_per_m2": 0.46, "asymmetry": 0.61, "isotope": "87Rb", "quadrupole_coupling_size_MHz": 1.49, "highest_NQR_line_MHz": 0.79}, "Pu": {"Vzz_1e21_V_per_m2": null}, "Br1": {"Vzz_1e21_V_per_m2": 11.9, "asymmetry": 0.29, "Vzz_axis": "towards a neighbouring Pu", "isotope": "79Br", "quadrupole_coupling_size_MHz": 88.8, "highest_NQR_line_MHz": 45.0}, "Br2": {"Vzz_1e21_V_per_m2": 11.3, "asymmetry": 0.49, "Vzz_axis": "towards a neighbouring Pu", "isotope": "79Br", "quadrupole_coupling_size_MHz": 84.3, "highest_NQR_line_MHz": 43.8}, "Br3": {"Vzz_1e21_V_per_m2": 11.5, "asymmetry": 0.46, "Vzz_axis": "towards a neighbouring Pu", "isotope": "79Br", "quadrupole_coupling_size_MHz": 86.1, "highest_NQR_line_MHz": 44.5}, "Br4": {"Vzz_1e21_V_per_m2": 9.98, "asymmetry": 0.07, "Vzz_axis": "towards a neighbouring Pu", "isotope": "79Br", "quadrupole_coupling_size_MHz": 74.5, "highest_NQR_line_MHz": 37.3}, "Br5": {"Vzz_1e21_V_per_m2": 9.6, "asymmetry": 0.05, "Vzz_axis": "towards a neighbouring Pu", "isotope": "79Br", "quadrupole_coupling_size_MHz": 71.7, "highest_NQR_line_MHz": 35.8}, "Br6": {"Vzz_1e21_V_per_m2": 10.1, "asymmetry": 0.26, "Vzz_axis": "towards a neighbouring Pu", "isotope": "79Br", "quadrupole_coupling_size_MHz": 75.4, "highest_NQR_line_MHz": 38.1}}}, "structure": {"cell": {"a": 7.8, "b": 13.744, "c": 12.66, "beta": 90.1}, "sites": [["Cs", "4a", 0, 0.0026, 0], ["Rb", "4a", 0.0041, 0.3316, 0.2518], ["Pu", "4a", 0.0015, 0.3368, 0.8694], ["Br", "4a", 0.0273, 0.166, 0.7552], ["Br", "4a", 0.2328, 0.0926, 0.2495], ["Br", "4a", 0.2383, 0.4356, 0.748], ["Br", "4a", 0.2581, 0.2638, 0.9974], ["Br", "4a", 0.2693, 0.2553, 0.5], ["Br", "4a", 0.4825, 0.0041, 0.9894]], "relaxed_in": "r²SCAN+U (U = 1 eV on Pu)", "starting_structure": "a calculated one from the Alexandria database"}, "ground_state": {"method": "r²SCAN+U", "program": "dft", "energy_above_hull_meV_per_atom": 6, "magnetic_order": "ferromagnetic", "kind_of_order_is_decided_in_this_method": false}, "notes_on_the_results": {"notes": ["In 10²¹ V/m², Vzz comes out as −21.4 (asymmetry 0.19) at Pu. That isn't given as a value, since the f shell may be partly filled, and this calculation can't be relied on for which of its orbitals are filled.", "By Löwdin's projections, Br1's p orbital along the axis of Vzz holds 1.70 electrons, and the two across it 1.83 each on average; Br2's p orbital along the axis of Vzz holds 1.70 electrons, and the two across it 1.82 each on average; Br3's p orbital along the axis of Vzz holds 1.70 electrons, and the two across it 1.83 each on average. These counts move charge from anions to cations, so they compare only between sites with like neighbours, and to about 0.03 electron. In our tests an imbalance of under 0.2 electron followed the gradient poorly.", "Where the asymmetry is near 1, Vzz's sign and axis say little.", "The remaining notes are on the crystal's structure and ground state.", "The crystal's relaxation moved far from the starting structure.", "The crystal's relaxation began in space group P-31c with 18 atoms in the primitive cell, and didn't keep that symmetry.", "The ground state's moments on plutonium are the spins alone, without the orbital moments that spin–orbit coupling brings. The real moments on plutonium, and their order, may be quite different, or they may vanish.", "The magnetic order is undecided, since the lowest states are too close to rank with confidence. The spins lie 7.8 Å or more apart and hardly couple, so they would be paramagnetic at all but the lowest temperatures.", "The gap depends on the order: in r²SCAN+U and on the same k-points, another state, with opposed spins and no net moment, has a gap that is 0.05 eV wider.", "The electrons with a U may settle in several states, and this is the lowest that a search found in this cell. An order of f orbitals can distort a crystal far more here than it really does."]}, "run_times": {"this_property": ["r²SCAN+U single point with electric field gradients (18 atoms, 108 k-points, spin-polarised): 5.0 min on 16 vCPUs (Intel Xeon).", "r²SCAN+U single point (18 atoms, 108 k-points, spin-polarised): 3.3 min on 16 vCPUs (Intel Xeon).", "Together these used 2.2 vCPU-hours."]}}